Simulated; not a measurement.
{"formula": "MgCdGeCl6", "space_group": "P4_2nm", "property": "Bader charges", "method": {"name": "r²SCAN+rVV10, with Bader's analysis of the density", "program": "our DFT code", "known_error": "In our tests on over 100 crystals, our DFT code's and VASP's mean charges of an element differed by 0.01 e in the median, and by about 0.3 e at most, in perchlorates, where our DFT code's match a calculation with all the electrons."}, "notes": ["A Bader charge is not an oxidation state: in a salt it's usually smaller, and in an alloy it also counts how the atoms share the space.", "Our own script averages the atoms' charges, and gives any maximum of the density on a bond between two like atoms of a non-metal or metalloid to those atoms.", "The remaining notes are on the crystal's structure and ground state.", "The gap of a halide in r²SCAN+rVV10 is typically 25 to 35% too narrow, by our tests."], "values": {"mean_charges_e": {"Mg": 1.74, "Cd": 1.25, "Ge": 1.22, "Cl": -0.7}, "mean_basin_volumes_Å3": {"Mg": 5.6, "Cd": 15.8, "Ge": 16.3, "Cl": 30.0}}, "structure": {"cell": {"a": 6.116, "c": 11.626}, "sites": [["Mg", "2a", 0, 0, 0], ["Cd", "2a", 0, 0, 0.3342], ["Ge", "2a", 0, 0, 0.6677], ["Cl", "4c", 0.1923, 0.1923, 0.1608], ["Cl", "4c", 0.1944, 0.1944, 0.8412], ["Cl", "4c", 0.2079, 0.2079, 0.4974]], "relaxed_in": "r²SCAN+rVV10", "starting_structure": "a calculated one from the Alexandria database"}, "ground_state": {"method": "r²SCAN+rVV10", "program": "our DFT code", "energy_above_hull_meV_per_atom": 55, "magnetic_order": "none"}, "run_times": {"this_property": ["Our DFT code, r²SCAN+rVV10 single point with Bader charges (18 atoms, 100 k-points): 59 s on 4 vCPUs (Intel Xeon)."]}}